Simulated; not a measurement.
{"formula": "Ca2PtAu", "space_group": "Amm2", "property": "Bader charges", "method": {"name": "r²SCAN, with Bader's analysis of the density", "program": "our DFT code", "known_error": "In our tests on over 100 crystals, our DFT code's and VASP's mean charges of an element differed by 0.01 e in the median, and by about 0.3 e at most, in perchlorates, where our DFT code's match a calculation with all the electrons."}, "notes": ["A Bader charge is not an oxidation state: in a salt it's usually smaller, and in an alloy it also counts how the atoms share the space.", "Our own script averages the atoms' charges, and gives any maximum of the density on a bond between two like atoms of a non-metal or metalloid to those atoms.", "Electrons between the atoms, as in an electride, count as an atom's unless the density has a maximum there.", "The values leave out spin–orbit coupling."], "caution": "The crystal's structure or ground state is in some doubt; see the notes after the results.", "values": {"mean_charges_e": {"Ca": 1.4, "Pt": -1.54, "Au": -1.25}, "mean_basin_volumes_Å3": {"Ca": 14.1, "Pt": 34.4, "Au": 33.0}}, "structure": {"cell": {"a": 4.452, "b": 3.98, "c": 10.793}, "sites": [["Ca", "2a", 0, 0, 0], ["Ca", "2b", 0.5, 0, 0.2815], ["Pt", "2a", 0, 0, 0.7208], ["Au", "2b", 0.5, 0, 0.5628]], "relaxed_in": "r²SCAN", "starting_structure": "a calculated one from the Alexandria database"}, "ground_state": {"method": "r²SCAN", "program": "our DFT code", "energy_above_hull_meV_per_atom": 10, "magnetic_order": "none"}, "notes_on_the_results": {"notes": ["The remaining notes are on the crystal's structure and ground state.", "The crystal lies 10 meV per atom above another structure of this formula, one from Alexandria in space group P2_1/m."]}, "run_times": {"this_property": ["Our DFT code, r²SCAN single point with Bader charges (4 atoms, 2,160 k-points): 42 s on 4 vCPUs (AMD EPYC)."]}}